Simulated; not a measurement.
{"material": "amorphous Si₈₉Ca₁₁ oxynitride with 27% N", "family": "silicate glasses and oxynitrides", "design": {"base": "Si", "second": "Ca", "second_percent": 11, "third": null, "third_percent": 0, "fourth": null, "fourth_percent": 0, "nitrogen": 27}, "nominal_atomic_percent": {"Ca": 4.13, "N": 16.87, "O": 45.61, "Si": 33.39}, "method": "One cell of this glass, which learned potentials quenched from the melt and DFT then relaxed. One cell's values scatter about the glass's. Springs kept the hot anions from pairing. So fast a quench leaves more disorder than a real glass has, and the composition may really crystallise or unmix. VASP then calculated the cells in r²SCAN+rVV10 at one k-point, without spin. A cell counts as relaxed if no force is over 0.15 eV/Å. A learned potential proposes how the ions follow a strain or a field, and directions in which it slides are pinned. That can leave one cell's modulus a fifth too high. The moduli are Voigt's averages, an upper bound. Neighbours are counted within 1.32 times the cation's usual distance to its three nearest anions, and their means are over the cations. The mean bond length averages each kind of bond's median. The formation energy is from the elements' crystals and molecules, whose runs had their own cutoff and k-meshes, with no correction. The electrons' responses are plain r²SCAN's. The spectrum is of independent electrons on a finer mesh, with the empty bands raised by HSE06's shift. Tauc's line is fitted where α is 30,000 to 200,000 per cm, and no gap is given where it ends well below the cells' lowest transitions. The index is at 633 nm, from ε∞ in a finite field, with that spectrum's dispersion.", "check_against_measurements": {"summary": "Against measurements on dense films and bulk glasses of oxides and oxynitrides, this method's mean error, and its root-mean-square error in a change, were: density 1% low and 5% (45 cases); Young's modulus 18% low and 21% (29 cases); index 1% high and 3% (34 cases); dielectric constant κ 3% low and 37% (76 cases); Tauc gap 13% low and 23% (31 cases, and 1 with no value). Over amorphous materials of all sorts, they were 1% high and 2% for 50 bond lengths, and 1% high and 13% for 53 coordination numbers. No formation energy or thermal conductivity was compared.", "properties": {"density": {"bar": "met", "least_change_taken_as_resolved": "12%"}, "Young's modulus": {"bar": "missed, with an error in a change of 21% (23% among films), against a bar of 11% and 64% for predicting no change", "least_change_taken_as_resolved": "26%"}, "refractive index": {"bar": "missed, with an error in a change of 4.1% among films, against a bar of 3.5% and 19% for predicting no change", "least_change_taken_as_resolved": "7%"}, "dielectric constant κ": {"bar": "missed, with an error in a change of 37% (45% among films), against a bar of 15% and 90% for predicting no change", "least_change_taken_as_resolved": "45%"}, "Tauc gap": {"bar": "missed, with an error in a change of 23%, against a bar of 9% and 39% for predicting no change", "least_change_taken_as_resolved": "26%"}, "mean bond length": {"bar": "missed, with an error in a change of 2.7% among films, against a bar of 2% and 22% for predicting no change", "least_change_taken_as_resolved": "4%"}, "mean coordination number": {"bar": "missed, with an error in a change of 13% (15% among films), against a bar of 10% and 69% for predicting no change", "least_change_taken_as_resolved": "17%"}}}, "atoms_in_the_cell": {"Ca": 4, "N": 18, "O": 47, "Si": 35}, "density_g_per_cm3": 2.592, "youngs_modulus_gpa": 104.811, "mean_coordination": 4.128, "mean_bond_length_angstrom": 1.762, "formation_energy_ev_per_atom": -2.403, "bulk_modulus_gpa": 61.76, "shear_modulus_gpa": 43.056, "failures": [], "structure_from_the_learned_potential": {"cubic_cell_side_angstrom": 11.156, "positions_angstrom": {"Ca": [[6.437, 4.67, 7.282], [5.931, 1.752, 1.104], [7.162, 5.447, 0.214], [9.315, 10.632, 4.42]], "N": [[10.827, 6.485, 6.108], [8.06, 9.711, 8.518], [5.727, 4.038, 1.491], [3.519, 6.67, 3.966], [6.727, 6.284, 2.719], [10.68, 10.973, 8.382], [9.249, 2.333, 8.334], [4.187, 5.053, 6.377], [10.742, 4.53, 8.965], [4.645, 4.269, 3.744], [7.371, 0.228, 10.85], [2.598, 4.748, 1.975], [10.913, 9.47, 3.2], [0.426, 5.554, 0.413], [8.606, 0.3, 6.435], [3.67, 2.17, 1.719], [10.466, 9.444, 6.377], [1.345, 8.684, 7.579]], "O": [[9.13, 3.587, 10.936], [6.308, 9.311, 6.617], [9.213, 2.532, 5.359], [3.622, 9.737, 0.469], [10.614, 1.484, 10.567], [9.849, 6.695, 10.329], [2.625, 9.119, 3.342], [8.427, 5.072, 5.934], [3.64, 7.927, 8.968], [6.258, 7.478, 8.506], [1.434, 8.157, 5.08], [6.242, 0.924, 8.619], [2.239, 4.241, 8.113], [9.154, 6.682, 1.742], [8.286, 7.486, 6.899], [8.916, 7.094, 4.364], [1.275, 6.745, 9.309], [4.093, 8.787, 5.643], [1.151, 7.037, 2.762], [11.096, 8.243, 0.777], [9.042, 1.602, 1.487], [2.113, 3.343, 10.935], [5.56, 9.788, 9.427], [3.028, 2.428, 6.345], [10.304, 4.6, 4.244], [1.877, 4.94, 4.83], [1.738, 0.051, 6.588], [1.044, 10.498, 1.115], [4.734, 3.21, 8.189], [9.495, 10.236, 1.024], [7.873, 8.786, 2.966], [7.049, 2.721, 6.704], [7.592, 3.925, 3.69], [0.116, 3.137, 1.438], [4.367, 0.147, 5.952], [7.287, 11.133, 2.303], [4.564, 2.027, 10.425], [5.419, 9.05, 2.065], [5.998, 10.225, 4.276], [1.705, 9.388, 9.996], [2.412, 0.743, 10.741], [0.227, 3.83, 6.467], [5.349, 7.709, 10.972], [3.627, 0.82, 8.3], [3.391, 7.277, 1.36], [0.798, 2.125, 8.393], [7.812, 4.726, 9.121]], "Si": [[3.615, 5.155, 4.829], [10.599, 1.419, 8.941], [3.14, 8.162, 4.569], [3.52, 3.781, 7.201], [9.105, 6.555, 5.854], [1.061, 8.534, 3.439], [7.244, 8.484, 7.643], [10.417, 6.798, 0.741], [8.837, 3.958, 4.732], [2.204, 10.379, 0.011], [5.213, 9.973, 5.661], [6.231, 4.712, 3.015], [4.86, 1.719, 8.853], [4.091, 3.738, 2.182], [10.067, 2.486, 0.567], [2.028, 8.144, 9.018], [2.645, 6.372, 2.476], [3.119, 2.084, 0.155], [0.057, 5.846, 9.895], [6.591, 9.752, 2.863], [3.145, 0.87, 6.759], [4.42, 8.433, 0.979], [8.094, 7.134, 2.964], [8.348, 0.18, 0.981], [1.316, 4.192, 0.95], [9.124, 3.823, 9.248], [6.897, 10.774, 9.398], [0.646, 10.253, 7.321], [5.146, 8.237, 9.44], [0.343, 4.96, 5.331], [8.418, 1.945, 6.748], [9.301, 10.39, 7.475], [10.893, 9.654, 1.529], [0.729, 3.689, 7.988], [0.332, 8.023, 6.37]]}}, "structure_relaxed_by_dft": {"cubic_cell_side_angstrom": 11.122, "positions_angstrom": {"Ca": [[6.429, 4.711, 7.283], [5.761, 1.594, 1.147], [7.177, 5.289, 0.263], [9.616, 0.064, 4.474]], "N": [[10.774, 6.473, 6.059], [8.078, 9.68, 8.534], [5.688, 3.894, 1.497], [3.503, 6.656, 3.914], [6.661, 6.16, 2.706], [10.689, 10.937, 8.373], [9.236, 2.31, 8.333], [4.192, 5.057, 6.328], [10.713, 4.518, 8.92], [4.581, 4.198, 3.726], [7.344, 0.34, 10.826], [2.586, 4.758, 1.935], [10.831, 9.511, 3.22], [0.407, 5.539, 0.391], [8.587, 0.301, 6.46], [3.528, 2.154, 1.676], [10.463, 9.433, 6.369], [1.383, 8.637, 7.552]], "O": [[9.117, 3.572, 10.929], [6.199, 9.269, 6.766], [9.212, 2.455, 5.316], [3.611, 9.813, 0.495], [10.598, 1.486, 10.56], [9.835, 6.709, 10.246], [2.572, 9.119, 3.305], [8.403, 5.047, 5.902], [3.679, 7.909, 8.978], [6.297, 7.444, 8.608], [1.431, 8.143, 5.058], [6.25, 0.933, 8.556], [2.246, 4.247, 8.04], [9.085, 6.506, 1.69], [8.23, 7.463, 6.865], [8.824, 7.077, 4.308], [1.322, 6.69, 9.264], [4.095, 8.768, 5.574], [1.089, 7.019, 2.776], [10.996, 8.208, 0.828], [9.073, 1.582, 1.566], [2.071, 3.372, 10.831], [5.578, 9.794, 9.463], [3.045, 2.424, 6.281], [10.256, 4.557, 4.211], [1.861, 4.929, 4.801], [1.757, 0.042, 6.526], [1.013, 10.463, 1.119], [4.73, 3.195, 8.143], [9.451, 10.219, 0.94], [7.819, 8.638, 2.664], [7.08, 2.785, 6.661], [7.552, 3.825, 3.691], [0.142, 3.13, 1.459], [4.401, 0.152, 5.853], [7.264, 11.079, 2.307], [4.503, 1.986, 10.367], [5.281, 9.094, 2.211], [6.198, 10.055, 4.371], [1.704, 9.32, 9.989], [2.314, 0.754, 10.627], [0.213, 3.806, 6.426], [5.334, 7.768, 11.048], [3.642, 0.784, 8.219], [3.279, 7.337, 1.328], [0.821, 2.126, 8.371], [7.786, 4.69, 9.112]], "Si": [[3.591, 5.146, 4.785], [10.599, 1.405, 8.933], [3.128, 8.155, 4.51], [3.531, 3.776, 7.142], [9.053, 6.55, 5.799], [1.002, 8.539, 3.428], [7.237, 8.451, 7.693], [10.353, 6.754, 0.717], [8.797, 3.908, 4.723], [2.163, 10.366, 0.005], [5.249, 9.915, 5.664], [6.18, 4.591, 3.01], [4.853, 1.699, 8.802], [4.032, 3.694, 2.154], [10.055, 2.474, 0.601], [2.061, 8.1, 8.991], [2.593, 6.38, 2.446], [3.034, 2.084, 0.093], [0.07, 5.839, 9.839], [6.621, 9.67, 2.872], [3.173, 0.858, 6.673], [4.357, 8.486, 1.049], [8.027, 7.026, 2.889], [8.316, 0.205, 0.996], [1.31, 4.198, 0.925], [9.109, 3.803, 9.234], [6.914, 10.779, 9.387], [0.687, 10.212, 7.316], [5.168, 8.24, 9.498], [0.325, 4.949, 5.295], [8.402, 1.936, 6.773], [9.308, 10.336, 7.466], [10.808, 9.64, 1.541], [0.738, 3.682, 7.946], [0.339, 8.004, 6.348]]}}, "run_times": ["melt and quench on the learned potential PET-MAD-S 1.6 (with VASP's single points, to correct its pressure), 6 runs (96 to 104 atoms): 7,236 to 8,113 s each on 4 vCPUs (AMD EPYC, Intel Xeon).", "r²SCAN+rVV10 relaxation in VASP, 6 runs (96 to 104 atoms): 320 to 1,193 s each on 16 vCPUs (AMD EPYC).", "r²SCAN response to a field in VASP, 4 runs (96 to 104 atoms): 789 to 2,522 s each on 16 vCPUs (AMD EPYC, Intel Xeon).", "r²SCAN+rVV10 force constants in VASP, 4 runs (96 to 104 atoms): 401 to 756 s each on 16 vCPUs (AMD EPYC, Intel Xeon).", "r²SCAN+rVV10 elastic constants in VASP, 6 runs (96 to 104 atoms): 654 to 1,372 s each on 16 vCPUs (AMD EPYC, Intel Xeon).", "HSE06 levels in VASP, 4 runs (96 to 104 atoms): 155 to 195 s each on 16 vCPUs (AMD EPYC).", "r²SCAN optical spectrum in VASP, 4 runs (96 to 104 atoms): 315 to 779 s each on 16 vCPUs (AMD EPYC, Intel Xeon).", "r²SCAN response to a field in VASP (again, by damped steps, as the Born charges had missed their sum rule) (104 atoms): 3,245 s on 16 vCPUs (AMD EPYC)."]}